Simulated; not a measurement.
{"material": "amorphous SiO₂/largely crystalline HfO₂ with an oxide layer of 50% Ce and 50% Sc", "family": "dipole layers between amorphous silica and largely crystalline hafnia", "design": {"dopant": "Sc", "codopant": "Ce", "share": 50}, "added_cations_1e14_per_cm2": {"Ce": 3.63, "Sc": 3.63}, "method": "Learned potentials made this structure. NEP89 quenched the two films, and PET-MAD relaxed them, and then, with every mass set to 25 u, melted the middle of the stack at 5000 K, held it at 3200 K for 4.5 ps, cooled it to 1400 K in 9 ps and then to 100 K, and relaxed it. r²SCAN at 500 eV (PAW, Γ point, dipole correction) then relaxed it for up to 12 steps, towards 0.12 eV/Å. Atoms tagged 0 stayed where the potentials put them, and those tagged 2 moved as one body. The undoped stacks' and crystalline oxides' values were calculated beforehand in the DFT code, with the same PAW files. A threshold shift is the vacuum step of a blank, which is the same stack with a layer of HfO₂, less this stack's.", "check_against_measurements": "This method missed its check: for six elements, differences between mean shifts were 0.32 V off, where 0.25 was allowed and predicting no change gives 0.44. That supports a large change's direction, and not its size. The other quantities are unchecked. No measured shift was compared for Ce. Measured with Sc alone, in other stacks: −0.05 V for a whole film of its oxide, with fixed charge taken out (Adachi et al., ECS Transactions 11(4), 157, 2007).", "limits": "There is no silicon channel, gate metal or fixed charge, and the layer was put at the interface by hand. The potentials have no explicit long-range electrostatics. PET-MAD's energies favour large dipoles more than r²SCAN's do, so it probably exaggerates differences between layers. The slab's free faces can set its gap. The melt's height is fixed by an assumed volume for each oxide, which the added thickness mostly repeats.", "note": "This is one small glass. Its step scatters from glass to glass by 0.6 to 1.2 V, depending on the layer, so only the mean of many is a prediction. A state's shares are as the DFT code divides it among the atoms, and another division would give other shares.", "zero_of_the_shifts": "The blank only adds HfO₂ to HfO₂, which should shift nothing, yet its vacuum step lies 0.26 ± 0.05 V from that of the stack with no layer, for an unknown cause. So the zero of these shifts is unsure by about that much, and those from the blank were mostly more negative than the measured ones.", "threshold_shift_of_all_cells_V": {"mean": -0.417, "standard_error": 0.062, "cells": 126, "mean_from_the_stack_with_no_layer": -0.152}, "r2SCAN": {"vacuum_step_hafnia_less_silica_eV": -1.575, "slab_gap_eV": 1.403, "highest_filled_state_shares": {"Si": 0.03, "O": 0.93, "Hf": 0.0, "Ce": 0.02, "Sc": 0.02}, "lowest_empty_state_shares": {"Si": 0.0, "O": 0.03, "Hf": 0.0, "Ce": 0.97, "Sc": 0.0}, "threshold_shift_V": -0.358, "largest_force_left_eV_per_angstrom": 0.071, "dopants": {"Ce": {"effective_coordination_number": 4.73, "oxygen_bond_angstrom": 2.216, "share_of_its_oxygens_on_Si": 0.7, "share_of_its_oxygens_on_Hf": 0.4}, "Sc": {"effective_coordination_number": 4.84, "oxygen_bond_angstrom": 2.077, "share_of_its_oxygens_on_Si": 0.68, "share_of_its_oxygens_on_Hf": 0.37}}, "Si_O_Si_bridges": 36, "oxygens_on_one_Si": 24, "O_O_bonds": 0}, "structure_from_the_learned_potentials": {"cell_angstrom": [10.5, 10.5, 29.0], "elements": "Si O O O O Si Si O O O Si O Si O O Si Si O Si Si O O O O O O O Si O O Si O O O O O O O Si O Si Si O O Si O Si O O O O Si O O O O Si O O O Si O O Si O O Si O O Si Si Si O Hf Hf O O O O O O O O Hf O Hf O O O O O Hf O Hf O Hf O O O O O Hf Hf O O Hf Hf O O O O O Hf Hf O O O O Hf Hf O O O O Hf Hf O O O O Hf Hf O O Hf Hf O Hf Hf O O O Hf O O Ce O O Ce Ce O Sc O Sc O O O Ce O Sc O O Sc O O O", "tags": "0000010110110111001010101011001011000011011001010110110111100001101001002212221211111122212121211221211122121112221111221221121112222221122122111111111111111111111111", "positions_angstrom": [[2.89, 8.423, 5.727], [7.888, 6.806, 6.075], [8.286, 2.009, 7.053], [9.665, 8.575, 5.579], [4.387, 8.602, 5.152], [1.083, 3.87, 14.652], [6.776, 9.222, 8.608], [5.801, 1.838, 10.556], [4.359, 4.43, 13.239], [8.072, 8.752, 7.745], [2.343, 0.06, 13.235], [1.949, 4.831, 10.545], [1.938, 3.24, 6.794], [7.026, 10.4, 9.633], [1.212, 6.609, 12.77], [7.565, 9.086, 12.788], [1.843, 8.073, 8.268], [3.144, 2.26, 6.314], [9.843, 0.568, 12.683], [1.388, 6.0, 6.269], [6.782, 3.689, 17.86], [4.971, 0.527, 5.562], [8.874, 1.486, 13.63], [1.742, 9.541, 5.37], [7.374, 7.691, 12.044], [8.966, 5.626, 8.263], [9.103, 9.602, 12.681], [10.44, 5.648, 12.772], [0.643, 9.047, 7.727], [0.4, 2.81, 6.49], [0.146, 1.964, 10.026], [2.182, 4.626, 6.031], [4.584, 9.831, 10.519], [6.617, 5.436, 14.419], [7.006, 9.18, 5.317], [5.868, 2.868, 6.006], [1.496, 6.551, 7.8], [10.315, 5.756, 5.971], [3.37, 8.771, 10.982], [6.492, 7.808, 9.423], [8.16, 8.385, 6.15], [9.257, 1.466, 17.9], [1.931, 2.554, 15.143], [10.125, 0.452, 6.099], [8.85, 5.644, 6.64], [1.764, 2.123, 10.406], [0.329, 9.528, 6.189], [2.332, 8.276, 9.766], [4.987, 1.571, 8.065], [9.661, 5.8, 11.295], [3.953, 7.479, 11.711], [9.874, 1.693, 7.071], [9.978, 3.416, 9.917], [6.61, 10.365, 12.222], [2.157, 7.042, 5.292], [0.045, 8.228, 18.359], [5.914, 0.231, 10.791], [6.596, 4.808, 11.793], [9.937, 1.049, 11.144], [5.635, 9.435, 7.482], [4.702, 1.822, 6.473], [6.578, 3.609, 8.368], [3.113, 8.473, 7.344], [6.004, 4.42, 13.262], [3.042, 0.454, 17.131], [1.97, 3.516, 8.379], [2.54, 3.494, 9.905], [10.328, 1.296, 8.556], [8.047, 4.34, 6.176], [5.429, 2.67, 9.202], [7.188, 3.207, 6.898], [5.518, 9.542, 5.868], [3.46, 2.195, 22.021], [10.459, 0.725, 23.414], [3.472, 5.544, 16.271], [6.955, 2.194, 22.025], [5.204, 4.682, 23.791], [5.21, 7.123, 23.841], [5.288, 8.934, 20.201], [5.211, 9.932, 23.787], [2.219, 5.047, 14.768], [6.871, 6.573, 19.257], [8.134, 1.503, 16.749], [3.598, 10.458, 19.643], [2.396, 9.674, 11.888], [8.608, 7.475, 18.377], [10.456, 4.723, 21.834], [10.454, 7.446, 22.028], [10.465, 9.974, 21.829], [2.31, 4.613, 17.757], [1.712, 9.929, 23.785], [3.259, 4.457, 19.626], [3.457, 4.723, 21.835], [1.96, 7.334, 18.806], [10.457, 2.197, 22.027], [7.016, 4.622, 19.607], [1.75, 0.681, 19.566], [3.458, 7.444, 22.031], [8.705, 4.682, 23.789], [8.644, 3.619, 20.269], [6.962, 7.442, 22.022], [10.436, 4.363, 19.645], [5.314, 7.687, 18.355], [1.689, 8.747, 20.242], [1.712, 1.87, 23.837], [3.46, 0.724, 23.412], [5.332, 2.377, 17.532], [8.704, 7.127, 23.848], [0.464, 4.079, 13.145], [3.849, 6.394, 19.176], [1.642, 3.343, 20.212], [3.464, 9.969, 21.83], [6.958, 5.976, 23.418], [8.706, 3.312, 22.316], [2.381, 7.316, 16.799], [2.598, 9.594, 14.512], [1.336, 5.839, 19.874], [8.751, 8.795, 20.168], [6.956, 0.727, 23.416], [8.707, 8.562, 22.313], [5.481, 0.806, 19.064], [1.705, 4.679, 23.789], [8.712, 9.935, 23.781], [3.639, 2.56, 18.676], [3.263, 9.105, 16.246], [1.707, 8.56, 22.313], [4.308, 3.623, 16.266], [10.369, 4.016, 15.735], [5.224, 3.881, 20.16], [5.205, 1.875, 23.844], [5.207, 3.314, 22.316], [5.21, 8.56, 22.314], [1.701, 7.121, 23.843], [6.958, 9.972, 21.832], [10.453, 5.975, 23.419], [7.021, 10.126, 19.742], [5.381, 1.319, 15.794], [1.708, 3.312, 22.314], [3.455, 5.974, 23.421], [3.484, 8.865, 18.449], [8.706, 1.875, 23.843], [6.959, 4.72, 21.834], [0.092, 9.937, 19.571], [5.169, 8.757, 16.484], [7.085, 8.909, 18.199], [1.811, 2.131, 17.462], [6.24, 2.884, 13.826], [4.096, 6.923, 14.706], [7.425, 6.26, 10.494], [7.178, 0.982, 14.737], [9.209, 5.553, 18.516], [4.09, 2.632, 14.408], [5.303, 6.246, 16.925], [6.013, 7.335, 15.228], [3.471, 1.211, 13.245], [10.136, 2.827, 18.227], [4.16, 3.534, 9.722], [8.545, 5.094, 15.73], [7.042, 9.049, 14.332], [0.127, 5.159, 9.625], [0.802, 0.571, 13.343], [8.699, 0.802, 19.323], [3.117, 6.212, 13.02], [10.496, 0.416, 17.65], [8.028, 7.008, 16.476], [9.361, 5.918, 13.983]]}, "structure_after_r2SCAN": {"cell_angstrom": [10.5, 10.5, 29.0], "elements": "Si O O O O Si Si O O O Si O Si O O Si Si O Si Si O O O O O O O Si O O Si O O O O O O O Si O Si Si O O Si O Si O O O O Si O O O O Si O O O Si O O Si O O Si O O Si Si Si O Hf Hf O O O O O O O O Hf O Hf O O O O O Hf O Hf O Hf O O O O O Hf Hf O O Hf Hf O O O O O Hf Hf O O O O Hf Hf O O O O Hf Hf O O O O Hf Hf O O Hf Hf O Hf Hf O O O Hf O O Ce O O Ce Ce O Sc O Sc O O O Ce O Sc O O Sc O O O", "tags": "0000010110110111001010101011001011000011011001010110110111100001101001002212221211111122212121211221211122121112221111221221121112222221122122111111111111111111111111", "positions_angstrom": [[2.89, 8.423, 5.727], [7.888, 6.806, 6.075], [8.286, 2.009, 7.053], [9.665, 8.575, 5.579], [4.387, 8.602, 5.152], [0.9, 4.153, 14.475], [6.776, 9.222, 8.608], [5.848, 1.907, 10.517], [4.25, 4.652, 13.086], [8.072, 8.752, 7.745], [2.247, 0.357, 12.991], [1.955, 4.894, 10.525], [1.938, 3.24, 6.794], [7.051, 10.4, 9.625], [1.081, 6.901, 12.578], [7.49, 9.2, 12.737], [1.843, 8.073, 8.268], [3.144, 2.26, 6.314], [9.706, 0.694, 12.642], [1.388, 6.0, 6.269], [6.454, 4.1, 17.701], [4.971, 0.527, 5.562], [8.715, 1.569, 13.612], [1.742, 9.541, 5.37], [7.317, 7.811, 11.976], [8.966, 5.626, 8.263], [9.032, 9.703, 12.639], [10.316, 5.942, 12.647], [0.643, 9.047, 7.727], [0.4, 2.81, 6.49], [0.076, 2.039, 10.0], [2.182, 4.626, 6.031], [4.553, 9.96, 10.398], [6.483, 5.665, 14.312], [7.006, 9.18, 5.317], [5.868, 2.868, 6.006], [1.496, 6.551, 7.8], [10.315, 5.756, 5.971], [3.311, 8.966, 10.904], [6.405, 7.83, 9.395], [8.16, 8.385, 6.15], [8.876, 1.941, 17.731], [1.758, 2.846, 14.934], [10.125, 0.452, 6.099], [8.85, 5.644, 6.64], [1.68, 2.195, 10.437], [0.329, 9.528, 6.189], [2.309, 8.298, 9.758], [4.987, 1.571, 8.065], [9.588, 5.987, 11.152], [3.893, 7.744, 11.736], [9.874, 1.693, 7.071], [9.943, 3.502, 9.829], [6.531, 10.467, 12.174], [2.157, 7.042, 5.292], [-0.297, 8.706, 18.11], [5.901, 0.304, 10.714], [6.537, 4.939, 11.718], [9.768, 1.199, 11.113], [5.635, 9.435, 7.482], [4.702, 1.822, 6.473], [6.578, 3.609, 8.368], [3.113, 8.473, 7.344], [5.885, 4.631, 13.17], [2.716, 0.886, 16.936], [1.97, 3.516, 8.379], [2.513, 3.524, 9.912], [10.328, 1.296, 8.556], [8.047, 4.34, 6.176], [5.412, 2.702, 9.175], [7.188, 3.207, 6.898], [5.518, 9.542, 5.868], [3.083, 2.704, 21.797], [10.082, 1.234, 23.19], [3.224, 5.932, 16.109], [6.578, 2.703, 21.801], [4.827, 5.191, 23.566], [4.833, 7.632, 23.617], [4.938, 9.39, 19.973], [4.834, 10.44, 23.563], [2.008, 5.345, 14.592], [6.567, 7.042, 19.06], [7.732, 1.96, 16.596], [3.241, 10.958, 19.392], [2.296, 9.974, 11.643], [8.274, 7.928, 18.141], [10.079, 5.232, 21.61], [10.077, 7.955, 21.804], [10.087, 10.483, 21.605], [1.981, 4.923, 17.512], [1.335, 10.438, 23.561], [2.896, 4.878, 19.401], [3.08, 5.232, 21.611], [1.604, 7.818, 18.57], [10.08, 2.706, 21.803], [6.632, 5.088, 19.407], [1.379, 1.141, 19.326], [3.08, 7.953, 21.807], [8.328, 5.191, 23.565], [8.267, 4.128, 20.052], [6.585, 7.951, 21.798], [10.07, 4.831, 19.435], [4.972, 8.111, 18.165], [1.315, 9.214, 20.018], [1.334, 2.379, 23.613], [3.083, 1.233, 23.188], [5.044, 2.768, 17.332], [8.326, 7.636, 23.624], [0.277, 4.36, 12.983], [3.479, 6.801, 18.896], [1.266, 3.801, 19.986], [3.086, 10.478, 21.606], [6.581, 6.485, 23.194], [8.329, 3.821, 22.092], [2.105, 7.73, 16.57], [2.635, 9.885, 14.226], [0.999, 6.285, 19.583], [8.4, 9.254, 19.938], [6.579, 1.236, 23.192], [8.33, 9.071, 22.089], [5.162, 1.232, 18.832], [1.328, 5.188, 23.565], [8.334, 10.444, 23.557], [3.311, 2.927, 18.493], [2.981, 9.548, 16.07], [1.33, 9.069, 22.089], [4.064, 4.014, 16.079], [10.202, 4.261, 15.578], [4.851, 4.341, 19.952], [4.828, 2.384, 23.62], [4.829, 3.823, 22.092], [4.833, 9.069, 22.09], [1.324, 7.63, 23.619], [6.581, 10.481, 21.608], [10.076, 6.484, 23.195], [6.675, 10.551, 19.519], [5.078, 1.633, 15.632], [1.331, 3.821, 22.09], [3.077, 6.483, 23.197], [3.142, 9.31, 18.258], [8.328, 2.384, 23.619], [6.582, 5.229, 21.61], [-0.269, 10.401, 19.35], [4.846, 9.081, 16.271], [6.751, 9.349, 17.953], [1.458, 2.586, 17.259], [6.115, 3.105, 13.733], [3.935, 7.075, 14.512], [7.424, 6.34, 10.418], [6.912, 1.187, 14.612], [8.915, 6.014, 18.23], [3.88, 2.917, 14.264], [5.057, 6.608, 16.794], [5.784, 7.595, 15.084], [3.302, 1.572, 12.986], [9.743, 3.301, 18.036], [4.135, 3.541, 9.716], [8.395, 5.451, 15.621], [6.919, 9.229, 14.262], [0.147, 5.223, 9.562], [0.688, 0.753, 13.246], [8.327, 1.276, 19.146], [2.972, 6.382, 12.837], [10.102, 0.889, 17.44], [7.755, 7.376, 16.253], [9.259, 6.246, 13.868]]}, "run_times": ["melt and quench of 2 cells with the learned potential PET-MAD, 64 runs (166 atoms): 2,159 to 4,455 s each on 4 vCPUs (AMD EPYC, Intel Xeon).", "r²SCAN relaxation, 127 runs (166 atoms): 387 to 5,953 s each on 16 vCPUs (AMD EPYC, Intel Xeon).", "HSE06 single point, 4 runs (166 atoms): 468 to 1,099 s each on 16 vCPUs (AMD EPYC, Intel Xeon)."]}